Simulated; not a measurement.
{"formula": "Cs2H2Cl3F", "space_group": "Fmm2", "property": "orbital make-up of the electronic states", "method": {"name": "r²SCAN+rVV10, with Löwdin's projections of the states", "program": "our DFT code", "known_error": "In our tests on 61 crystals, our DFT code and VASP agreed within 0.05 eV on a centre and 1 point on a share nine times in ten, but another choice of orbitals often changes a share by 10 to 60% of itself, and typically moves a centre by 0.1 eV, or by 0.3 for an early metal's d and 0.7 for a metal's p."}, "notes": ["Our DFT code projects the states on free atoms' orbitals, made orthogonal by Löwdin's method, and our own script averages over energy, so counts and shares are approximate.", "A shell's centre is the mean energy of the middle 80% of its filled states, over all its element's atoms, and its marks are the means around their 10% and 90% points. Its count includes its share of the bonds, so a formally empty shell has one too.", "What a shell has below the lowest energy that is counted, as in the 2s bands of N, O and F, is left out, so its count can be short.", "Energies are from the valence-band top, and states are counted down to −12 eV, or −17 for Cs 5p. A shell may have gaps between its marks, so its centre is a mean and needn't be a level. Weight in a distant band can pull a mark far out, and the centre too.", "The shares of the highest filled and the lowest empty state are means over any states that are degenerate with them. Those within 0.3 eV can differ, since a flatter band nearby can outweigh that state.", "The empty d shell of Cs isn't projected on, so the other atoms' shares take in part of that weight.", "These states are calculated without spin–orbit coupling, which would split Cs 5p.", "The remaining notes are on the crystal's structure and ground state.", "The gap of a halide in r²SCAN+rVV10 is typically 25 to 35% too narrow, by our tests."], "caution": "Some of these results are doubtful; see the notes after them.", "structure": {"cell": {"a": 8.577, "b": 9.856, "c": 10.205}, "sites": [["Cs", "8b", 0.25, 0.25, 0], ["H", "4a", 0, 0, 0.1946], ["H", "4a", 0, 0, 0.7469], ["Cl", "4a", 0, 0, 0.3762], ["Cl", "8c", 0, 0.1569, 0.7498], ["F", "4a", 0, 0, 0.0978]], "relaxed_in": "r²SCAN+rVV10", "starting_structure": "a calculated one from the Open Quantum Materials Database"}, "values": {"filled_shells": {"Cs 5p": {"electrons_per_atom": 6.0, "centre_eV": -6.17, "lower_mark_eV": -6.4, "upper_mark_eV": -5.8}, "H 1s": {"electrons_per_atom": 0.4, "centre_eV": -5.46, "lower_mark_eV": -6.9, "upper_mark_eV": -3.4}, "Cl 3p": {"electrons_per_atom": 5.6, "centre_eV": -1.01, "lower_mark_eV": -3.2, "upper_mark_eV": -0.3}, "F 2p": {"electrons_per_atom": 5.6, "centre_eV": -4.1, "lower_mark_eV": -6.9, "upper_mark_eV": -3.1}}, "shares_within_0.3_eV_of_the_valence_band_top_percent": {"Cl 3p": 97, "the rest": 2}, "shares_within_0.3_eV_of_the_conduction_band_bottom_percent": {"H 1s": 2, "Cl 3p": 2, "the rest": 96}, "shares_of_the_highest_filled_state_percent": {"Cl 3p": 98, "the rest": 2}, "shares_of_the_lowest_empty_state_percent": {"H 1s": 2, "Cl 3p": 1, "the rest": 97}}, "ground_state": {"method": "r²SCAN+rVV10", "program": "our DFT code", "energy_above_hull_meV_per_atom": 23, "magnetic_order": "none"}, "notes_on_the_results": {"notes": ["The highest energy at which Cs 5p holds most of the states is −5.81 eV, and the next band begins 0.75 eV above that.", "The rest of the states lies in shells that aren't named, such as most elements' outer s, or in no orbital, as between the atoms. At the conduction-band bottom it is so large that the named shells are a poor description. Most metals' empty p shells aren't projected on, so their neighbours' counts and shares take in part of that weight."]}, "run_times": {"this_property": ["Our DFT code, r²SCAN+rVV10 single point with density of states (8 atoms, 5×5×5 k-mesh, 11×11×11 k-mesh for the density of states): 13 s on 16 vCPUs (AMD EPYC)."]}}